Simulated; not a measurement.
{"material": "amorphous Si₆₉Ca₃₁ oxynitride with 45% N", "nominal_atomic_percent": {"Ca": 13.03, "N": 26.09, "O": 31.89, "Si": 29.0}, "how_its_cells_were_made": "The learned potential PET-MAD-S 1.6 cooled 6 melts of about 100 atoms (starting temperature 3600 to 4100 K) at 80 to 90 K/ps, with its pressure corrected to DFT's, to 45% of their starting temperature, and then to 300 K in a few ps. VASP, in r²SCAN+rVV10 without spin, then relaxed each glass's atoms and volume at 0 K. Springs kept the hot anions from pairing. So fast a quench leaves more disorder than a real glass has, and the composition may really crystallise or unmix.", "cell": "Number 2 of 6. One cell's values scatter about the glass's.", "atoms_in_the_cell": {"Ca": 13, "N": 26, "O": 32, "Si": 29}, "structure": {"method": "A learned potential's quench, last relaxed in r²SCAN+rVV10 by our DFT code.", "cubic_cell_side_angstrom": 10.736, "positions_angstrom": {"Ca": [[0.89, 0.05, 7.2], [2.66, 0.34, 1.92], [3.83, 4.38, 3.13], [7.97, 6.59, 9.2], [7.02, 4.57, 6.82], [0.51, 6.68, 2.57], [6.79, 1.87, 0.91], [2.95, 8.07, 4.65], [3.45, 6.45, 7.93], [7.51, 3.09, 3.88], [0.84, 2.64, 3.89], [10.0, 9.17, 0.15], [5.6, 10.67, 4.12]], "N": [[0.72, 4.2, 9.54], [4.75, 2.38, 9.4], [1.68, 6.62, 6.32], [9.62, 0.87, 0.13], [10.38, 8.84, 6.88], [4.84, 4.45, 7.5], [7.97, 8.91, 6.11], [5.51, 9.07, 10.35], [9.97, 7.18, 4.97], [6.21, 4.91, 9.96], [9.73, 10.2, 4.45], [8.93, 0.44, 7.02], [10.18, 6.44, 8.2], [2.15, 4.56, 1.25], [1.74, 1.93, 10.7], [7.16, 7.05, 4.33], [10.39, 3.37, 1.4], [8.26, 9.03, 9.02], [9.62, 2.29, 5.03], [10.51, 1.9, 8.52], [5.17, 8.35, 2.39], [0.59, 3.98, 6.59], [3.74, 8.77, 8.22], [0.39, 0.89, 2.46], [8.66, 4.79, 5.22], [9.85, 6.0, 0.2]], "O": [[3.97, 6.54, 0.62], [7.52, 9.42, 0.88], [1.66, 1.38, 5.59], [5.33, 8.61, 5.92], [5.48, 3.65, 1.69], [9.15, 5.66, 2.75], [3.08, 4.32, 5.46], [6.77, 6.75, 7.18], [4.58, 6.33, 3.91], [3.65, 1.33, 3.78], [4.19, 2.04, 6.25], [7.3, 0.96, 4.83], [8.92, 3.44, 7.36], [5.47, 0.17, 1.83], [1.73, 9.78, 3.81], [6.45, 6.09, 1.86], [0.77, 10.29, 9.46], [5.63, 3.8, 5.0], [5.53, 0.08, 7.64], [1.69, 6.57, 10.0], [7.88, 4.12, 1.09], [7.2, 2.18, 8.2], [10.57, 8.86, 2.24], [2.29, 2.35, 8.18], [3.5, 0.24, 9.69], [3.15, 9.02, 0.51], [8.39, 1.72, 2.37], [1.09, 4.96, 4.1], [3.49, 4.76, 9.6], [2.52, 7.49, 2.57], [3.62, 10.32, 5.87], [6.74, 0.51, 9.86]], "Si": [[9.72, 3.69, 5.93], [3.08, 1.81, 9.52], [0.24, 10.11, 3.22], [9.82, 1.64, 1.63], [0.17, 5.84, 9.59], [9.36, 4.79, 1.3], [0.84, 3.22, 8.15], [8.74, 6.15, 4.3], [0.08, 7.14, 6.79], [7.09, 9.65, 9.99], [8.86, 1.9, 7.93], [3.19, 1.14, 5.32], [1.09, 3.52, 0.41], [4.57, 9.62, 7.05], [3.92, 9.4, 9.78], [6.36, 4.77, 0.9], [8.81, 9.51, 7.5], [9.51, 8.77, 5.32], [5.9, 9.44, 1.29], [8.87, 0.8, 5.22], [0.26, 1.0, 9.95], [6.8, 7.74, 5.93], [1.59, 5.05, 5.63], [4.96, 4.13, 9.13], [5.88, 6.89, 3.17], [3.67, 7.83, 1.56], [5.92, 1.29, 8.67], [2.76, 5.57, 0.08], [4.46, 3.65, 6.1]]}}, "density": {"method": "The volume that VASP's r²SCAN+rVV10 gave after the learned potential's quench.", "known_error": "It was 4% from the measured density (root mean square) in 45 oxide glasses and dense films.", "g_per_cm3": 2.97}, "thermal_conductivity": {"method": "Calculated by the harmonic theory of Allen and Feldman, in r²SCAN+rVV10 without spin, by our plane-wave PAW DFT code. That relaxed the cell's atoms again at its volume, to 0.003 eV/Å, and found its force constants by perturbation theory, at 500 eV and Γ. They were interpolated to 4×4×4 wavevectors, with the long-ranged forces of the Born charges. A mode's diffusivity sums its couplings to the others by the heat flux, and we gave that sum's delta function a Gaussian's standard deviation of 1.5 meV, which is four spacings of the lower half of the modes. The modes have Bose–Einstein statistics, and the structure is frozen at every temperature. Anharmonicity, the long free paths of sound waves, any electrons' heat and a film's interfaces are left out.", "known_error": "It usually reads low, and it failed its check on films. For about 55 bulk oxide glasses at room temperature, it gave a median 0.8 of the measured value, and 0.65 to 1.1 for eight in ten. About a quarter of those were measured as diffusivities, which we multiplied by our own heat capacities. For 19 oxide and nitride films the median was 0.8 too, but that range was 0.5 to 1.6, and it predicted the changes between one laboratory's films no better than assuming none. In–Zn and In–Ga–Zn oxides read 0.45 to 0.75, and no oxide of Hf or Zr could be checked. Other temperatures are nearly unchecked, and the cold values can be much lower still, as Si₃N₄'s was at 100 K.", "at_300_k_w_per_m_k": 1.02, "along_x_y_and_z_at_300_k_w_per_m_k": [1.04, 1.03, 0.983], "by_temperature_w_per_m_k": {"100 K": 0.466, "150 K": 0.678, "200 K": 0.829, "250 K": 0.938, "300 K": 1.02, "400 K": 1.13, "500 K": 1.19, "600 K": 1.23}}, "dielectric_response": {"method": "Perturbation theory in r²SCAN+rVV10 by our DFT code, on a shifted 2×2×2 mesh, with the ions' part from the harmonic modes at Γ. One soft mode can dominate that part in a cell.", "known_error": "These weren't themselves checked against measurements. In 356 oxide cells both constants were a median 2% above those of a method in VASP, whose static constant erred by about 25% against measured oxides. That one was 1.6 to 1.8 times too high for five of nine films with much La or Zr, and only 0.4 to 0.6 of the four highest measured constants, those of Nb₂O₅, SrTa₂O₆, LaLuO₃ and a bismuth borate.", "electronic_dielectric_constant": 3.33, "static_dielectric_constant": 9.55, "mean_born_charges_e": {"Ca": 2.42, "N": -2.29, "O": -1.96, "Si": 3.13}}, "run_times": ["r²SCAN+rVV10 relaxation, perturbation theory with a field and Allen–Feldman sums in our DFT code (100 atoms): 461 s on 16 vCPUs (AMD EPYC)."]}